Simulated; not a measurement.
{"formula": "Zn3TeO6", "space_group": "C2/c", "property": "electric field gradients and quadrupole couplings", "method": {"name": "r²SCAN", "program": "dft", "known_error": "In our tests on 74 crystals, 83 quadrupole couplings of various elements lay typically 10% from the measured ones, and within 25% four times in five, though small ones can be far off."}, "notes": ["The gradients are for atoms at rest. Vzz is the tensor's principal value of largest size. A coupling is the size of eQVzz/h, for the isotope's tabulated quadrupole moment Q (Stone, IAEA, INDC(NDS)-0833, 2021). A site's number counts its element's sites in the structure's order.", "Spin–orbit coupling is left out, which can move the gradients at and beside Te. In our tests it moved some heavy elements' by next to nothing, and Bi's in Bi₂Se₃ by over half.", "The remaining notes are on the crystal's structure and ground state.", "A real form can lie above another if it is made at high pressure or temperature. DFT can also misrank two forms, as r²SCAN puts rutile above anatase, and hcp Co above bcc.", "The gap of an oxide of Zn, Cd, In or tetravalent Sn in r²SCAN is often half the real one."], "caution": "Some of these results are doubtful; see the notes after them.", "structure": {"cell": {"a": 14.878, "b": 8.848, "c": 10.352, "beta": 93.03}, "sites": [["Zn", "4e", 0, 0.2006, 0.25], ["Zn", "8f", 0.0263, 0.3498, 0.5507], ["Zn", "8f", 0.1367, 0.1383, 0.7575], ["Zn", "8f", 0.1626, 0.2652, 0.0576], ["Zn", "8f", 0.2036, 0.1384, 0.4265], ["Te", "4a", 0, 0, 0], ["Te", "8f", 0.1641, 0.4978, 0.3039], ["O", "8f", 0.0708, 0.0215, 0.1583], ["O", "8f", 0.0715, 0.1603, 0.9288], ["O", "8f", 0.0733, 0.1639, 0.4396], ["O", "8f", 0.0729, 0.4978, 0.9277], ["O", "8f", 0.1004, 0.343, 0.2035], ["O", "8f", 0.1094, 0.3423, 0.7], ["O", "8f", 0.2249, 0.3456, 0.9031], ["O", "8f", 0.2368, 0.3493, 0.3985], ["O", "8f", 0.2421, 0.0194, 0.8202]], "relaxed_in": "r²SCAN", "starting_structure": "a measured one from the Crystallography Open Database"}, "values": {"sites": {"Zn1": {"Vzz_1e21_V_per_m2": 4.28, "asymmetry": 0.21, "Vzz_axis": "at 87° to its shortest bond (to O)", "isotope": "67Zn", "quadrupole_coupling_size_MHz": 12.6, "highest_NQR_line_MHz": 3.75}, "Zn2": {"Vzz_1e21_V_per_m2": 2.28, "asymmetry": 0.84, "Vzz_axis": "at 65° to its shortest bond (to O)", "isotope": "67Zn", "quadrupole_coupling_size_MHz": 6.72, "highest_NQR_line_MHz": 1.82}, "Zn3": {"Vzz_1e21_V_per_m2": -5.72, "asymmetry": 0.67, "Vzz_axis": "at 17° to its shortest bond (to O)", "isotope": "67Zn", "quadrupole_coupling_size_MHz": 16.9, "highest_NQR_line_MHz": 4.71}, "Zn4": {"Vzz_1e21_V_per_m2": -5.95, "asymmetry": 1.0, "isotope": "67Zn", "quadrupole_coupling_size_MHz": 17.5, "highest_NQR_line_MHz": 4.65}, "Zn5": {"Vzz_1e21_V_per_m2": -5.19, "asymmetry": 0.66, "Vzz_axis": "towards a neighbouring O", "isotope": "67Zn", "quadrupole_coupling_size_MHz": 15.3, "highest_NQR_line_MHz": 4.28}, "Te1": {"Vzz_1e21_V_per_m2": -6.43, "asymmetry": 0.28}, "Te2": {"Vzz_1e21_V_per_m2": -1.38, "asymmetry": 0.42}, "O1": {"Vzz_1e21_V_per_m2": 11.0, "asymmetry": 0.71, "isotope": "17O", "quadrupole_coupling_size_MHz": 6.8, "highest_NQR_line_MHz": 1.89}, "O2": {"Vzz_1e21_V_per_m2": 8.49, "asymmetry": 0.39, "isotope": "17O", "quadrupole_coupling_size_MHz": 5.26, "highest_NQR_line_MHz": 1.53}, "O3": {"Vzz_1e21_V_per_m2": 7.72, "asymmetry": 0.55, "isotope": "17O", "quadrupole_coupling_size_MHz": 4.78, "highest_NQR_line_MHz": 1.36}, "O4": {"Vzz_1e21_V_per_m2": 12.3, "asymmetry": 0.58, "isotope": "17O", "quadrupole_coupling_size_MHz": 7.63, "highest_NQR_line_MHz": 2.16}, "O5": {"Vzz_1e21_V_per_m2": 11.8, "asymmetry": 0.73, "isotope": "17O", "quadrupole_coupling_size_MHz": 7.33, "highest_NQR_line_MHz": 2.03}, "O6": {"Vzz_1e21_V_per_m2": 11.6, "asymmetry": 0.75, "isotope": "17O", "quadrupole_coupling_size_MHz": 7.18, "highest_NQR_line_MHz": 1.98}, "O7": {"Vzz_1e21_V_per_m2": 11.8, "asymmetry": 0.54, "isotope": "17O", "quadrupole_coupling_size_MHz": 7.32, "highest_NQR_line_MHz": 2.09}, "O8": {"Vzz_1e21_V_per_m2": 10.7, "asymmetry": 0.42, "isotope": "17O", "quadrupole_coupling_size_MHz": 6.61, "highest_NQR_line_MHz": 1.92}, "O9": {"Vzz_1e21_V_per_m2": 10.2, "asymmetry": 0.64, "isotope": "17O", "quadrupole_coupling_size_MHz": 6.29, "highest_NQR_line_MHz": 1.77}}}, "ground_state": {"method": "r²SCAN", "program": "dft", "energy_above_hull_meV_per_atom": 6, "magnetic_order": "none"}, "notes_on_the_results": {"notes": ["Where the asymmetry is near 1, Vzz's sign and axis say little.", "The remaining notes are on the crystal's structure and ground state.", "The crystal lies 6 meV per atom above another structure of this formula, one built by analogy with a form of Zn₂CoTeO₆, in space group C2/c too but with its atoms arranged differently."]}, "run_times": {"this_property": ["r²SCAN single point with electric field gradients (60 atoms, 60 k-points): 41 s on 16 vCPUs (AMD EPYC)."]}}